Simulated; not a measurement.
{"formula": "MgZr5Zn3", "space_group": "P6_3/mcm", "property": "plasma frequency and Fermi velocity", "method": {"name": "r²SCAN", "program": "The DFT code and BoltzTraP2 26.3.1", "known_error": "In our tests on 28 metals, its plasma frequencies missed the measured ones by 13% in the median and were mostly too high, most of all in the magnets Fe and FeSn, at 1.7 and 2.6 times the measured."}, "notes": ["BoltzTraP2 interpolated the bands from 1432 irreducible k-points. The sums over the Fermi surface are at 300 K, without spin–orbit coupling. The plasma frequency is Drude's, unscreened. All electrons are taken to have one mean free path λ, which isn't calculated. Correlations that make electrons heavier are left out.", "These are the figures of the magnetic order that is given, and can change much with that order.", "The remaining notes are on the crystal's structure and ground state.", "r²SCAN can give a metal moments that are too large, or that the real one lacks, and can choose the wrong order."], "structure": {"cell": {"a": 8.339, "c": 5.903}, "sites": [["Mg", "2b", 0, 0, 0], ["Zr", "4d", "1/3", "2/3", 0], ["Zr", "6g", 0.3297, 0, 0.25], ["Zn", "6g", 0.6613, 0, 0.25]], "relaxed_in": "r²SCAN", "starting_structure": "a calculated one from the Alexandria database"}, "values": {"plasma_frequency_eV": 1.53, "rms_fermi_velocity_1e5_m_per_s": 2.03, "resistivity_times_mean_free_path_1e-16_ohm_m2": 46.7, "lowest_plasma_frequency_eV": 1.32, "highest_plasma_frequency_eV": 1.88, "resistivity_times_mean_free_path_along_best_axis_1e-16_ohm_m2": 31.9, "resistivity_times_mean_free_path_along_worst_axis_1e-16_ohm_m2": 60.8}, "ground_state": {"method": "r²SCAN", "program": "dft", "energy_above_hull_meV_per_atom": 25, "magnetic_order": "antiferromagnetic"}, "notes_on_the_results": {"notes": ["The plasma frequency is 1.32 eV in the ab plane and 1.88 along c, with a root mean square of 1.53. On their own k-mesh, these sums have 0.43 states per eV and atom at the Fermi level.", "The resistivity times λ is 60.8 × 10⁻¹⁶ Ω m² in the ab plane and 31.9 along c, with a harmonic mean of 46.7."]}, "run_times": {"this_property": ["r²SCAN single point with band energies, 11 runs (18 atoms, 324 k-points, spin-polarised): from 38 s (bands at 44 k-points) to 2.1 min (bands at 478 k-points) on 16 vCPUs (Intel Xeon), summing to 18 min.", "BoltzTraP2, band interpolation and Boltzmann transport, 5 runs (18 atoms, 22 bands): from 3 s (44 irreducible k-points) to 16 s (1,432 irreducible k-points) on 4 vCPUs (AMD EPYC), summing to 31 s.", "Together these used 4.9 vCPU-hours."]}}